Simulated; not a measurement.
{"formula": "ScAl(BO3)2", "space_group": "R-3", "property": "Seebeck coefficient against doping and temperature", "of": {"carriers": "electrons"}, "method": {"name": "Boltzmann equation at a constant relaxation time, on r²SCAN's bands with spin–orbit coupling", "program": "The DFT code and BoltzTraP2 26.3.1", "known_error": "In our only tests with gaps over 1 eV in r²SCAN, on three oxides and TiCoSb, whose gaps reach 2.2 eV, it fell short of all 14 measured coefficients, typically by a third."}, "notes": ["BoltzTraP2 interpolated the bands from 159 k-points that symmetry leaves distinct, and misses further points near the edges by about 1 meV.", "Each mass is that of one parabolic band with as many electrons and the same conductivity or Seebeck coefficient.", "The values without an axis are for grains of all orientations side by side.", "While one sign of carrier conducts, the coefficient depends on how the relaxation time changes with energy, and not on its length. The second set of values has scattering in proportion to the density of states, which in doped crystals missed measurements by more, nearly always falling short, and sometimes had the wrong sign.", "Doping only moves the Fermi level in the static crystal's bands, which is crude at 10²¹ per cm³. Phonon drag and polarons are left out, and whether the crystal can be so doped or so heated isn't calculated.", "The remaining notes are on the crystal's structure and ground state.", "The gap in r²SCAN is typically 20 to 30% too narrow, by our tests."], "caution": "Some of these results are doubtful; see the notes after them.", "values": {"net_doping_per_cm3": [1e+18, 1e+19, 1e+20, 1e+21], "seebeck_coefficient_microvolt_per_K": {"300 K": [-757, -559, -362, -177], "600 K": [-838, -640, -442, -246], "900 K": [-875, -677, -478, -280]}, "seebeck_coefficient_with_scattering_by_density_of_states_microvolt_per_K": {"300 K": [-688, -489, -293, -113], "600 K": [-788, -590, -392, -200], "900 K": [-839, -640, -442, -247]}, "seebeck_coefficient_by_axis_microvolt_per_K": {"a": {"300 K": [-761, -563, -366, -181], "600 K": [-842, -644, -446, -250], "900 K": [-878, -679, -481, -283]}, "c": {"300 K": [-728, -529, -332, -142], "600 K": [-801, -603, -404, -208], "900 K": [-842, -644, -446, -248]}}, "conductivity_over_relaxation_time_1e18_per_ohm_m_s": {"300 K": [0.0073, 0.073, 0.72, 6.5], "600 K": [0.0047, 0.047, 0.47, 4.4], "900 K": [0.0035, 0.035, 0.35, 3.4]}, "conductivity_over_relaxation_time_by_axis_1e18_per_ohm_m_s": {"a": {"300 K": [0.0096, 0.096, 0.95, 8.7], "600 K": [0.0065, 0.065, 0.64, 6.1], "900 K": [0.0049, 0.049, 0.49, 4.7]}, "c": {"300 K": [0.0025, 0.025, 0.25, 2.0], "600 K": [0.0013, 0.013, 0.12, 1.1], "900 K": [0.00078, 0.0078, 0.078, 0.72]}}, "fermi_level_above_the_conduction_band_bottom_eV": {"300 K": [-0.17, -0.11, -0.04, 0.02], "600 K": [-0.4, -0.28, -0.16, -0.03], "900 K": [-0.65, -0.47, -0.29, -0.11]}, "conductivity_mass_in_electron_masses": {"300 K": [3.9, 3.9, 3.9, 4.3], "600 K": [5.9, 5.9, 6.0, 6.4], "900 K": [8.0, 8.0, 8.1, 8.4]}, "seebeck_mass_in_electron_masses": {"300 K": [7.7, 7.7, 7.7, 7.8], "600 K": [7.2, 7.2, 7.2, 7.1], "900 K": [6.4, 6.4, 6.4, 6.3]}, "highest_power_factor_over_relaxation_time_1e10_W_per_m_K2_s": {"300 K": 20, "600 K": 27, "900 K": 26}, "doping_at_that_power_factor_per_cm3": {"300 K": 1e+21, "600 K": 1e+21, "900 K": 1e+21}, "seebeck_coefficient_at_that_power_factor_microvolt_per_K": {"300 K": -177, "600 K": -246, "900 K": -280}, "gap_of_these_bands_eV": 4.97}, "structure": {"cell": {"a": 4.603, "c": 14.594}, "sites": [["Sc", "3a", 0, 0, 0], ["Al", "3b", 0, 0, 0.5], ["B", "6c", 0, 0, 0.2425], ["O", "18f", 0.0226, 0.3097, 0.2443]], "relaxed_in": "r²SCAN", "starting_structure": "a calculated one, made by putting other elements into a structure from the Materials Project or the Crystallography Open Database and relaxing it with the learned potential PET-OMat"}, "ground_state": {"method": "r²SCAN", "program": "dft", "energy_above_hull_meV_per_atom": 2, "magnetic_order": "none"}, "notes_on_the_results": {"notes": ["The bands have a gap of 4.97 eV, against a gap of 4.97 eV without spin–orbit coupling.", "Within 0.3 eV of their bottom, the conduction bands have minima at the zone-boundary point k = (0, 0.5, 1) (3 valleys) and at a point near k = (0.24, 0.4, 0.63) (6 valleys, 0.19 eV higher). Here k is in the reciprocal axes of the conventional cell. Valleys with a barrier of under 15 meV between them count as one.", "The highest power factor is sought among the dopings of 10¹⁷ to 10²¹ per cm³ that give the coefficient the carriers' own sign, and leave the Fermi level within 0.5 eV of the gap. At 300, 600 and 900 K it is still rising at one of those limits."]}, "run_times": {"this_property": ["r²SCAN+SOC single point with band energies, 2 runs (10 atoms, 100 k-points): 6 s (bands at 78 k-points) and 10 s (bands at 121 k-points) on 16 vCPUs (AMD EPYC).", "BoltzTraP2, band interpolation and Boltzmann transport (10 atoms, 8 bands, 159 irreducible k-points): 7 s on 4 vCPUs (AMD EPYC).", "BoltzTraP2, band interpolation and search for valleys (10 atoms, 8 bands, 159 irreducible k-points): 3 s on 4 vCPUs (AMD EPYC).", "Together these used 4.9 vCPU-minutes."]}}